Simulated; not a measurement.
{"property": "how strain changes a hop's barrier", "host": "diamond", "formula": "C", "defect": "In on a site of C paired with a vacancy of C", "symbol": "In_C–v_C", "method": "Plane-wave PAW DFT, in a supercell of 256 sites with one k-point away from Γ, Gaussian smearing of 0.01 eV and no symmetry, at 0 K and without vibrations, dispersion or spin–orbit coupling. The starts are the lowest form and the highest saddle of the lowest path for long-range travel that a search with elastic bands had found in r²SCAN, without strain and with an older build. That path keeps the vacancy within 3.0 Å of the guest. r²SCAN relaxed the atoms to 0.005 eV/Å without strain, and to 0.01 at each strain of the series. The saddle, to twice those forces, came from a minimum-mode search that tested its curvature and order once but not its ends, and was mostly followed by relaxations across that mode and our own Newton steps along it. HSE06 and PBEsol each moved the atoms again, without strain. Each method has its own lattice and elastic constants, and its cutoff's middle is 450 eV in r²SCAN, 390 eV in HSE06 and 390 eV in PBEsol. Each relaxed cell was searched for lower electronic states, with an open shell's net spin held. A strained one starts from the unstrained structure and magnetic order, so another form may come lower under strain. Dipoles come from the stress less the perfect supercell's, averaged over the defect's own symmetry. Charged formation energies have Kumagai and Oba's correction, with r²SCAN's static permittivity and its slope in the strain. Their dipoles take the band edge's own slope, in place of the program's estimated offset. A barrier is a plain difference of energies.", "known_error": "This kind missed its check against measurements. The main methods missed five measured migration volumes, all small, by 93% of their mean size on average. Only one was in a host with a gap, germanium, where r²SCAN has the right sign but over twice the size. No saddle's anisotropy was checked. A migration volume can depend on the supercell's size, mostly in oxides and Ge. In r²SCAN a larger supercell changed 13 of 77 migration volumes by over 10% and 0.5 Å³, with a median of 19% among those. Ten of them were among the 32 in oxides, and two among the five in Ge.", "definitions": "Strain and stress are positive in tension. The conventional cell's a lies along x and its b in the plane of x and y, and tensors are listed as xx, yy, zz, yz, xz and xy. The elastic dipole is minus the formation energy's slope in the strain, with the atoms' chemical potentials fixed. The relaxation volume is that energy's slope in the pressure, where 1 Å³ is 6.24 meV/GPa. It's the crystal's change of volume at a fixed number of sites. An atom's listed neighbours are only its nearest, and may leave out bonds that are over about a tenth longer. So these volumes and the series leave out the new site that a vacancy's atom may take elsewhere, which its formation volume and enthalpy would include. A charged defect's values depend on where its electrons go, and have the Fermi level tied to the valence band's top unless they name the conduction band. Where a strain splits either edge, dipoles and slopes take its mean. The barrier is the saddle's energy over the lowest form's, which needn't lie beside it, and leaves out the defect's formation. The migration dipole is the saddle's less the mean over the lowest form's orientations, and a positive migration volume means that pressure raises the barrier. Under biaxial strain the crystal is a film on the named plane with a free face, and under uniaxial stress a bar along the named direction with free sides, both by linear elasticity. Slopes are for the printed orientation under each equivalent plane or direction. The series takes at each sign the one that lowers the energy most, as if the defect could turn, and does so for the form and the saddle separately, so it gives the easiest copy of this hop, which needn't be enough for long-range travel. The barrier's slopes hold only while a strain splits the lowest form's orientations by less than kT.", "notes": ["In the search its energy depended noticeably on the supercell's size.", "This charge needn't be the stable one at a given Fermi level."], "host_crystal": {"space_group": "Fd-3m", "a_b_c_Å": {"r²SCAN": [3.56, 3.56, 3.56], "HSE06": [3.545, 3.545, 3.545], "PBEsol": [3.554, 3.554, 3.554]}, "volume_per_atom_Å3": {"r²SCAN": 5.64, "HSE06": 5.57, "PBEsol": 5.61}, "bulk_modulus_GPa": {"r²SCAN": 451, "HSE06": 471, "PBEsol": 451}, "elastic_constants_in_r²SCAN_GPa": {"C11": 1113, "C12": 120, "C44": 588}, "band_gap_eV": {"r²SCAN": 4.36, "HSE06": 5.33, "PBEsol": 4.03}, "gap_under_pressure_meV_per_GPa": {"r²SCAN": 5.1, "HSE06": 5.3, "PBEsol": 5.0}}, "lowest_form": {"charge": -2, "net_spin_μB": 1, "structure_in_r²SCAN": {"point_group_within_0.04_Å": "2/m", "in_words": "One In lies between the sites, with 6 C at 2.10 Å. A site of C, which in the perfect crystal has 4 neighbours at a mean 1.54 Å, is empty, with 3 C at 1.72 to 1.73 Å from its middle. A second has the same distances. The largest moments, in μB, are 0.19 on C and 0.19 on C.", "nearest_atoms_Å": ["In 0.00 0.00 0.00", "C -1.42 1.43 0.58", "C 1.42 -1.43 -0.58", "C -0.58 -1.44 1.42", "C -1.44 -0.58 -1.42", "C 0.58 1.44 -1.42", "C 1.44 0.58 1.42"]}, "Bader_charges_and_volumes_in_r²SCAN": "In +1.48 e and 9.8 Å³", "elastic_dipole_eV": {"r²SCAN": [32.3, 32.3, 30.2, 11.5, -11.5, 15.7], "HSE06": [33.1, 33.1, 31.0, 11.7, -11.7, 16.0], "PBEsol": [30.4, 30.4, 30.4, 12.5, -12.5, 12.5]}, "relaxation_volume_Å3": {"r²SCAN": 11.2, "HSE06": 11.0, "PBEsol": 10.8}, "relaxation_volume_with_the_Fermi_level_at_the_conduction_band_Å3": {"r²SCAN": 9.6, "HSE06": 9.3, "PBEsol": 9.2}}, "saddle": {"charge": -2, "net_spin_μB": 1, "structure_in_r²SCAN": {"point_group_within_0.04_Å": "mm2", "in_words": "One In lies between the sites, with 1 C at 1.82 Å and 6 C at 2.05 to 2.16 Å. One C has 2 C at 1.39 Å and 1 In at 1.82 Å, and lies 0.61 Å from a site of C, which in the perfect crystal has 4 neighbours at a mean 1.54 Å. A site of C, which in the perfect crystal has 4 neighbours at a mean 1.54 Å, is empty, with 1 C at 1.61 Å, 2 C at 1.79 Å and 1 C at 1.96 Å from its middle. A second has the same distances. The largest moments, in μB, are 0.15 on C, 0.15 on C, 0.15 on C and 0.15 on C.", "nearest_atoms_Å": ["C 0.00 0.00 -1.20", "In 0.00 0.00 0.61", "C -0.92 0.92 -1.67", "C 0.92 -0.92 -1.67", "C -1.78 -1.78 -0.71", "C 1.78 1.78 -0.71", "C 0.14 -1.91 1.34", "C 1.91 -0.14 1.34", "C -1.91 0.14 1.34", "C -0.14 1.91 1.34", "C 1.00 -1.00 2.24", "C -1.00 1.00 2.24"]}, "Bader_charges_and_volumes_in_r²SCAN": "In +1.51 e and 9.5 Å³; C -0.44 e and 6.7 Å³", "elastic_dipole_eV": {"r²SCAN": [32.1, 32.1, 83.4, 0.0, 0.0, -23.7], "HSE06": [32.4, 32.4, 84.7, 0.0, 0.0, -24.3], "PBEsol": [31.2, 31.2, 79.6, 0.0, 0.0, -22.9]}, "relaxation_volume_Å3": {"r²SCAN": 17.5, "HSE06": 17.0, "PBEsol": 16.8}, "relaxation_volume_with_the_Fermi_level_at_the_conduction_band_Å3": {"r²SCAN": 15.8, "HSE06": 15.2, "PBEsol": 15.2}}, "hop": {"largest_moves_between_its_ends": "In by (1.3, 1.3, 0.0) Å and C by (-0.9, -0.9, 0.0) Å", "barrier_eV": {"r²SCAN": 10.03, "HSE06": 10.46, "PBEsol": 9.7}, "migration_dipole_eV": {"r²SCAN": [0.5, 0.5, 51.8, 0.0, 0.0, -23.7], "HSE06": [0.0, 0.0, 52.3, 0.0, 0.0, -24.3], "PBEsol": [0.8, 0.8, 49.2, 0.0, 0.0, -22.9]}, "migration_volume_Å3": {"r²SCAN": 6.2, "HSE06": 5.9, "PBEsol": 6.0}, "slopes_of_the_barrier": {"meV_per_%_of_biaxial_strain": {"(0 0 1)": {"r²SCAN": 102, "HSE06": 126, "PBEsol": 113}, "(0 1 0), (1 0 0)": {"r²SCAN": -522, "HSE06": -523, "PBEsol": -498}}, "meV_per_%_of_strain_under_uniaxial_stress": {"[1 1 0]": {"r²SCAN": 290, "HSE06": 308, "PBEsol": 287}, "[1 -1 0]": {"r²SCAN": -189, "HSE06": -183, "PBEsol": -175}, "[1 0 -1], [0 1 1], [1 0 1], [0 1 -1]": {"r²SCAN": -257, "HSE06": -259, "PBEsol": -246}}}, "classical_rates_with_an_assumed_prefactor_of_1e13_per_s": {"at_400_°C": {"log10_of_hops_per_s": {"r²SCAN": -62.1, "HSE06": -65.3, "PBEsol": -59.6}, "factor_at_1_GPa_of_pressure": {"r²SCAN": 0.51, "HSE06": 0.53, "PBEsol": 0.52}, "range_of_the_methods_in_decades": 5.7}, "at_1000_°C": {"log10_of_hops_per_s": {"r²SCAN": -26.7, "HSE06": -28.4, "PBEsol": -25.4}, "factor_at_1_GPa_of_pressure": {"r²SCAN": 0.7, "HSE06": 0.71, "PBEsol": 0.71}, "range_of_the_methods_in_decades": 3.0}}}, "agreement_of_the_methods": "Each of the defect's volumes and slopes has 3 methods. Of the 10 that aren't close to zero, they agree on every sign, and their range is a median 5% of the largest size.", "series_in_r²SCAN": {"hydrostatic_pressure": {"volume_change_%": [-1.5, 0.0, 1.5], "pressure_GPa": [6.97, 0.0, -6.56], "lowest_form": {"mean_distance_from_In_to_its_6_nearest_C_Å": [2.09, 2.101, 2.111], "mean_distance_from_an_empty_site_of_C_to_its_neighbours_less_any_that_has_left_its_site_Å": [1.718, 1.727, 1.736]}, "saddle": {"mean_distance_from_In_to_its_1_nearest_C_Å": [1.811, 1.819, 1.827], "mean_distance_from_an_empty_site_of_C_to_its_neighbours_less_any_that_has_left_its_site_Å": [1.775, 1.786, 1.797]}, "barrier_eV": [10.299, 10.034, 9.771]}, "biaxial_strain_on_(0 0 1)_unless_another_is_named": {"strain_%": [-2.0, -1.0, 0.0, 1.0, 2.0], "stress_GPa": [-26.07, -12.54, 0.0, 11.62, 22.38], "volume_change_per_unit_strain": 1.78, "lowest_form": {"plane": ["(0 1 0)", "(0 1 0)", null, "(0 0 1)", "(0 0 1)"], "mean_distance_from_In_to_its_6_nearest_C_Å": [2.076, 2.088, 2.101, 2.114, 2.127], "mean_distance_from_an_empty_site_of_C_to_its_neighbours_less_any_that_has_left_its_site_Å": [1.705, 1.716, 1.727, 1.738, 1.75]}, "saddle": {"plane": ["(0 0 1)", "(0 0 1)", null, "(0 1 0)", "(0 1 0)"], "mean_distance_from_In_to_its_1_nearest_C_Å": [1.805, 1.812, 1.819, 1.829, 1.839], "mean_distance_from_an_empty_site_of_C_to_its_neighbours_less_any_that_has_left_its_site_Å": [1.763, 1.774, 1.786, 1.8, 1.814]}, "barrier_eV": [9.832, 9.939, 10.034, 9.528, 9.022]}, "uniaxial_stress_along_[1 1 0]_unless_another_is_named": {"strain_%": [-1.0, 0.0, 1.0], "stress_GPa": [-12.3, 0.0, 11.54], "volume_change_per_unit_strain": 0.88, "lowest_form": {"direction": ["[1 -1 0]", null, "[1 1 0]"], "mean_distance_from_In_to_its_6_nearest_C_Å": [2.094, 2.101, 2.106], "mean_distance_from_an_empty_site_of_C_to_its_neighbours_less_any_that_has_left_its_site_Å": [1.724, 1.727, 1.735]}, "saddle": {"direction": ["[1 1 0]", null, "[1 0 -1]"], "mean_distance_from_In_to_its_1_nearest_C_Å": [1.817, 1.819, 1.824], "mean_distance_from_an_empty_site_of_C_to_its_neighbours_less_any_that_has_left_its_site_Å": [1.781, 1.786, 1.793]}, "barrier_eV": [9.884, 10.034, 9.941]}}, "run_times": ["r²SCAN relaxation and search for lower states of the perfect supercell, in the DFT code (256 atoms): 114 s on 8 vCPUs (AMD EPYC).", "r²SCAN relaxation and search for lower states, in the DFT code (255 atoms): 1,654 s on 8 vCPUs (Intel Xeon).", "r²SCAN relaxations and searches for lower states under strain of the perfect supercell, in the DFT code, 6 runs (256 atoms): 117 to 241 s each on 8 vCPUs (AMD EPYC).", "r²SCAN relaxations and searches for lower states under strain, in the DFT code (255 atoms): 1,317 s on 8 vCPUs (Intel Xeon).", "r²SCAN saddle search and search for lower states, in the DFT code (255 atoms): 2,511 s on 8 vCPUs (Intel Xeon).", "r²SCAN saddle searches and searches for lower states under strain, in the DFT code (255 atoms): 2,022 s on 8 vCPUs (AMD EPYC 9755).", "HSE06 relaxation and search for lower states of the perfect supercell, in the DFT code (256 atoms): 571 s on 8 vCPUs (AMD EPYC).", "HSE06 relaxation and search for lower states, in the DFT code (255 atoms): 36 s on one H100.", "HSE06 saddle search and search for lower states, in the DFT code (255 atoms): 49 s on one H100.", "PBEsol relaxation and search for lower states of the perfect supercell, in the DFT code (256 atoms): 39 s on 8 vCPUs (AMD EPYC).", "PBEsol relaxation and search for lower states, in the DFT code (255 atoms): 413 s on 8 vCPUs (Intel Xeon).", "PBEsol saddle search and search for lower states, in the DFT code (255 atoms): 193 s on 8 vCPUs (Intel Xeon)."]}